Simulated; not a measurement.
{"formula": "YCuGa2", "space_group": "Cmmm", "property": "relaxed structure and formation energy", "method": {"name": "r²SCAN", "program": "dft", "known_error": "On alloys and other crystals with few anions or none in our tests, it missed measured formation enthalpies by 0.05 eV per atom and volumes by 1.5% on average. Its competing phases and elements may have used any of our builds. Put on one zero, their energies agreed within 0.13 meV per atom in nine of ten, but about one magnetic run in fifty ended in another state."}, "notes": ["A learned potential took the relaxation's first steps, and DFT finished it. No distortion of lower symmetry was looked for, except any that an order of spins or orbitals brings, so the crystal may be unstable against one.", "The hull is built from a list of measured and predicted phases of these elements, in the same method. Most of those were relaxed by a learned potential and then loosely by DFT, which in a few left the potential's cell as it was.", "In our tests the cohesive energies of 22 transition metals missed by 0.4 eV per atom on average, and a compound carries its elements' errors in proportion.", "The states at the Fermi level are averaged over about 0.1 eV.", "A label such as Ga1 counts that element's sites, in the structure's order.", "The formation energy is relative to hcp Y (ferromagnetic in r²SCAN, unlike the real metal; the moments lower that metal by about 40 meV per Y atom), fcc Cu and α-Ga."], "structure": {"cell": {"a": 4.098, "b": 17.627, "c": 4.051}, "sites": [["Y", "4i", 0, 0.3551, 0], ["Cu", "4j", 0, 0.0789, 0.5], ["Ga", "2a", 0, 0, 0], ["Ga", "2c", 0.5, 0, 0.5], ["Ga", "4j", 0, 0.2131, 0.5]], "relaxed_in": "r²SCAN", "before_relaxation": {"source": "a calculated one from the Open Quantum Materials Database", "space_group": "Cmmm", "cell": {"a": 4.14, "b": 17.755, "c": 4.034}, "sites": [["Y", "4i", 0, 0.3562, 0], ["Cu", "4j", 0, 0.0798, 0.5], ["Ga", "2a", 0, 0, 0], ["Ga", "2c", 0.5, 0, 0.5], ["Ga", "4j", 0, 0.2133, 0.5]]}}, "values": {"formation_energy_eV_per_atom": -0.586, "energy_above_hull_meV_per_atom": 10, "cohesive_energy_eV_per_atom": 4.01, "band_gap_eV": 0.0, "states_at_fermi_level_per_eV_per_atom": 0.45, "unenhanced_sommerfeld_coefficient_mJ_per_K2_per_mol_of_atoms": 1.06, "density_g_per_cm3": 6.63, "volume_Å3_per_atom": 18.29, "magnetic_order": "none", "dimensions_of_bonding": 3, "is_polar": false, "nearest_neighbours_Å": {"Cu–Ga": 2.37, "Y–Cu": 3.11}, "neighbours": {"Y": "4 Cu at 3.11 Å and 10 Ga at 3.12 to 3.27 Å", "Cu": "5 Ga (1 at 2.37, 2 at 2.46 and 2 at 2.48 Å), 1 Cu at 2.78 Å and 4 Y at 3.11 Å", "Ga1": "4 Cu at 2.46 Å, 4 Ga at 2.88 Å and 4 Y at 3.27 Å", "Ga2": "4 Cu at 2.48 Å, 4 Ga at 2.88 Å and 4 Y at 3.26 Å", "Ga3": "1 Cu at 2.37 Å, 2 Ga at 2.43 Å and 6 Y (4 at 3.12 and 2 at 3.22 Å)"}, "lowest_mixture_of_other_formulas": [{"formula": "YGa2", "space_group": "P6/mmm", "share_of_atoms": 0.5, "formation_energy_eV_per_atom": -0.773, "structure_is_from": "the Materials Project"}, {"formula": "YCu3Ga2", "space_group": "Cmmm", "share_of_atoms": 0.5, "formation_energy_eV_per_atom": -0.417, "structure_is_by_analogy": true}], "energy_above_that_mixture_meV_per_atom": 9}, "notes_on_the_results": {"notes": ["The crystal lies 10 meV per atom above another structure of this formula, one built by analogy with a form of CeCuGa₂, in space group Cmcm. That structure has a formation energy of −0.596 eV per atom and 18.3 Å³ per atom, and is listed with 8 atoms in its primitive cell. On its own mesh of k-points, that structure's gap is zero in r²SCAN.", "The relaxed crystal is itself among the listed phases, one from OQMD.", "No lower state came from starting with parallel or opposed spins."]}, "run_times": {"relaxation_and_ground_state": ["The learned potential PET-MAD, first guess at the structure, which DFT may not use (8 atoms): 9 s on 4 vCPUs (AMD EPYC).", "r²SCAN single point, 13 runs: from 6 s (8 atoms, 64 k-points, spin-polarised) to 66 s (16 atoms, 144 k-points, spin-polarised, light settings) on 4 vCPUs, summing to 4.7 min.", "r²SCAN relaxation, 2 runs (8 atoms): 16 s (270 k-points, 6 steps) and 21 s (576 k-points, 4 steps) on 4 vCPUs (Intel Xeon 6975P-C).", "r²SCAN single point with band energies (8 atoms, 320 k-points, bands at 254 k-points): 14 s on 4 vCPUs (AMD EPYC 9R45).", "Together these used 23 vCPU-minutes."]}}